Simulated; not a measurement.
{"material": "amorphous Si₂Ta₂O₉ on monolayer MoS₂", "family": "amorphous insulators on monolayer channels", "design": {"channel": "MoS2", "host": "Si", "guest": "Ta", "share": 0.5, "nitrogen": 0}, "what": "one cell of amorphous Si₂Ta₂O₉", "formula": "Ta16O72Si16", "method": "Quenched from the melt with the learned potential PET-MAD, which also gave the vibrations, and relaxed with its cell in r²SCAN (our DFT code). The gap with vibrations is from one snapshot, so its difference from the gap at rest is noisy. A gap is at Γ. It passes over one filled level for every 20 anions, and up to as many empty ones that are spread over fewer than ten atoms. The optical permittivity is from r²SCAN in VASP.", "check_against_measurements": {"summary": "This method failed its check, against 20 barriers for holes by photoemission on MoS₂ and WS₂ of one or more layers. A change of insulator was 1.31 eV off (root mean square), where 0.5 was allowed and predicting no change gives 1.28. The values were 1.0 eV off, and the worst, one each of TiO₂ and ZnO, 2.5 eV. Three changes of channel on silica were 0.95 eV off, against 0.57. Six conduction edges by internal photoemission were from 0.4 eV too low to 1.4 eV too high. These figures are from before hydrogen was tethered to the anions in the melt. The channel's gap, which the barrier for electrons subtracts, is unchecked, as are the density, the permittivity and the bonds.", "properties": {}}, "caveats": ["By our own rule, a cell is partly crystallised if its cations' strongest Bragg peak is over half a perfect crystal's. Glassy ones have 0.15 to 0.4 of it, and some lie between.", "The hybrid's gaps of these glasses can miss those of real films by about 2 eV either way. Silica's is 9.9 eV against a measured 8.9 (Afanas'ev and Stesmans, 2000)."], "quench_ps": 13.8, "partly_crystallised": false, "density_g_cm3": 4.666, "optical_permittivity_zz": 2.974, "gap_ev": {"r2scan": 4.275, "hse06": 5.365, "dielectric_dependent_pbe0": 6.949, "dielectric_dependent_pbe0_with_vibrations": 6.491}, "cations": {"Si": {"anions_around": 4.0, "median_bond_angstrom": 1.619}, "Ta": {"anions_around": 5.312, "median_bond_angstrom": 1.935}}, "largest_force_left_ev_angstrom": 0.052, "structure_from_learned_potential": {"lattice_angstrom": [[11.769, 0.0, 0.0], [0.0, 11.769, 0.0], [0.0, 0.0, 11.769]], "sites_fractional": [["Si", 0.1517, 0.7482, 0.732], ["Si", 0.1151, 0.9996, 0.3581], ["O", 0.0508, 0.0688, 0.6734], ["O", 0.8397, 0.0408, 0.578], ["O", 0.577, 0.4271, 0.9833], ["O", 0.3342, 0.4029, 0.3501], ["O", 0.1087, 0.9769, 0.0031], ["Ta", 0.1614, 0.7178, 0.2415], ["O", 0.4261, 0.7192, 0.506], ["O", 0.835, 0.6093, 0.6434], ["Si", 0.7888, 0.8846, 0.071], ["O", 0.0681, 0.0169, 0.2294], ["O", 0.9061, 0.964, 0.8494], ["Ta", 0.4052, 0.3486, 0.7442], ["Si", 0.2415, 0.0348, 0.9783], ["Si", 0.0323, 0.9413, 0.1209], ["O", 0.5146, 0.2818, 0.8313], ["O", 0.0923, 0.4083, 0.0168], ["O", 0.2852, 0.7964, 0.1736], ["O", 0.2357, 0.1531, 0.0422], ["O", 0.3329, 0.1998, 0.6739], ["Si", 0.8343, 0.6212, 0.0686], ["Ta", 0.0453, 0.003, 0.8281], ["O", 0.5602, 0.0891, 0.5644], ["Ta", 0.409, 0.0842, 0.5548], ["O", 0.6625, 0.946, 0.4245], ["O", 0.1588, 0.2792, 0.2048], ["Ta", 0.1848, 0.2116, 0.762], ["O", 0.6384, 0.6549, 0.5428], ["O", 0.9102, 0.4275, 0.4216], ["O", 0.1415, 0.3377, 0.4335], ["O", 0.8561, 0.3335, 0.6664], ["O", 0.5681, 0.7533, 0.3439], ["O", 0.9031, 0.9579, 0.0846], ["Ta", 0.3917, 0.6572, 0.8516], ["O", 0.3825, 0.7334, 0.9916], ["Ta", 0.5963, 0.9065, 0.2827], ["Ta", 0.0152, 0.3536, 0.5242], ["O", 0.725, 0.897, 0.1944], ["O", 0.3841, 0.9827, 0.6839], ["O", 0.368, 0.9518, 0.4637], ["O", 0.2647, 0.3256, 0.8346], ["Ta", 0.2491, 0.2538, 0.3289], ["Ta", 0.9103, 0.5558, 0.3237], ["O", 0.2102, 0.7786, 0.6072], ["O", 0.9668, 0.2021, 0.5058], ["O", 0.5526, 0.6325, 0.8874], ["Ta", 0.2931, 0.8023, 0.4742], ["O", 0.9638, 0.5901, 0.0361], ["O", 0.8072, 0.5861, 0.1996], ["O", 0.6178, 0.1133, 0.9247], ["O", 0.4936, 0.8652, 0.156], ["O", 0.4159, 0.7659, 0.7437], ["Si", 0.9683, 0.0759, 0.5561], ["O", 0.3975, 0.5007, 0.7935], ["Si", 0.6447, 0.9899, 0.8696], ["Ta", 0.6148, 0.2663, 0.9663], ["O", 0.0219, 0.9944, 0.4587], ["O", 0.6814, 0.4744, 0.7899], ["O", 0.9373, 0.5051, 0.8053], ["Ta", 0.8207, 0.3966, 0.7982], ["O", 0.2341, 0.058, 0.8422], ["O", 0.0582, 0.812, 0.1553], ["Si", 0.5137, 0.1943, 0.2378], ["O", 0.7083, 0.9243, 0.9706], ["O", 0.2313, 0.6673, 0.8096], ["O", 0.0667, 0.184, 0.8784], ["O", 0.1621, 0.5914, 0.1418], ["O", 0.0328, 0.6559, 0.3283], ["Si", 0.5405, 0.666, 0.4475], ["Ta", 0.7004, 0.957, 0.5858], ["Ta", 0.464, 0.3801, 0.4296], ["O", 0.0301, 0.6914, 0.7111], ["O", 0.1975, 0.1071, 0.3805], ["O", 0.5489, 0.0645, 0.2664], ["O", 0.5176, 0.5318, 0.4122], ["O", 0.701, 0.0046, 0.7468], ["O", 0.3799, 0.218, 0.4586], ["O", 0.7672, 0.2963, 0.9191], ["O", 0.2574, 0.6842, 0.3716], ["O", 0.4595, 0.3807, 0.5953], ["O", 0.0316, 0.5, 0.6001], ["Si", 0.3808, 0.8364, 0.0857], ["Si", 0.9617, 0.5775, 0.6869], ["Si", 0.7721, 0.6862, 0.5474], ["O", 0.3771, 0.207, 0.2328], ["O", 0.8257, 0.6525, 0.4259], ["O", 0.5691, 0.8687, 0.6316], ["O", 0.8171, 0.754, 0.0515], ["O", 0.9959, 0.4634, 0.2146], ["O", 0.5745, 0.2338, 0.1179], ["O", 0.9682, 0.1928, 0.092], ["Si", 0.4752, 0.8902, 0.7269], ["Si", 0.6354, 0.5293, 0.9125], ["O", 0.1039, 0.2962, 0.6615], ["O", 0.1759, 0.8748, 0.3654], ["Si", 0.0557, 0.5104, 0.101], ["O", 0.5254, 0.9222, 0.8504], ["Ta", 0.0978, 0.2486, 0.0516], ["O", 0.1222, 0.8663, 0.7933], ["O", 0.7854, 0.8191, 0.5801], ["O", 0.3378, 0.9494, 0.018], ["O", 0.7525, 0.5575, 0.9783], ["O", 0.5571, 0.2897, 0.3337]]}, "structure_after_r2scan": {"lattice_angstrom": [[12.047, 0.344, -0.06], [0.344, 11.662, 0.187], [-0.06, 0.187, 11.404]], "sites_fractional": [["Si", 0.1398, 0.7446, 0.7512], ["Si", 0.1218, 0.0044, 0.3618], ["O", 0.9867, 0.0594, 0.6602], ["O", 0.8097, 0.043, 0.5286], ["O", 0.6268, 0.4256, 0.9983], ["O", 0.3328, 0.4, 0.3442], ["O", 0.1013, 0.9846, 0.0005], ["Ta", 0.1676, 0.7179, 0.2511], ["O", 0.4333, 0.7128, 0.5162], ["O", 0.8525, 0.5978, 0.6443], ["Si", 0.7981, 0.9103, 0.0753], ["O", 0.0899, 0.0288, 0.2243], ["O", 0.8953, 0.9933, 0.8835], ["Ta", 0.3875, 0.3633, 0.7494], ["Si", 0.2284, 0.0247, 0.9601], ["Si", 0.0361, 0.9524, 0.1262], ["O", 0.4916, 0.3257, 0.863], ["O", 0.1045, 0.4234, 0.0102], ["O", 0.2888, 0.7943, 0.183], ["O", 0.2363, 0.155, 0.9981], ["O", 0.3411, 0.2026, 0.6926], ["Si", 0.8448, 0.6548, 0.0451], ["Ta", 0.0199, 0.0147, 0.8172], ["O", 0.5585, 0.0786, 0.5587], ["Ta", 0.4103, 0.0813, 0.5724], ["O", 0.6491, 0.9114, 0.4297], ["O", 0.171, 0.268, 0.1916], ["Ta", 0.188, 0.2099, 0.7628], ["O", 0.6494, 0.6451, 0.5436], ["O", 0.911, 0.4408, 0.4143], ["O", 0.1352, 0.3385, 0.4157], ["O", 0.8662, 0.3171, 0.6544], ["O", 0.5638, 0.7342, 0.3357], ["O", 0.9047, 0.9766, 0.1169], ["Ta", 0.3903, 0.6591, 0.86], ["O", 0.4023, 0.716, 0.0119], ["Ta", 0.5985, 0.8888, 0.2773], ["Ta", 0.0107, 0.3437, 0.5092], ["O", 0.7305, 0.8788, 0.196], ["O", 0.4133, 0.0006, 0.7225], ["O", 0.3574, 0.9471, 0.5013], ["O", 0.2393, 0.3468, 0.8174], ["Ta", 0.2531, 0.2505, 0.329], ["Ta", 0.9146, 0.5757, 0.3155], ["O", 0.2064, 0.7696, 0.6259], ["O", 0.9485, 0.2037, 0.4737], ["O", 0.5473, 0.6072, 0.8712], ["Ta", 0.2936, 0.7941, 0.4942], ["O", 0.9721, 0.6121, 0.0164], ["O", 0.8216, 0.627, 0.1832], ["O", 0.5814, 0.1296, 0.8846], ["O", 0.4881, 0.8708, 0.153], ["O", 0.411, 0.7806, 0.7593], ["Si", 0.9365, 0.0757, 0.5267], ["O", 0.3673, 0.5208, 0.7754], ["Si", 0.6458, 0.0046, 0.8732], ["Ta", 0.6151, 0.2644, 0.9653], ["O", 0.0138, 0.9947, 0.4431], ["O", 0.7065, 0.4635, 0.7896], ["O", 0.9424, 0.4696, 0.8158], ["Ta", 0.8334, 0.362, 0.7974], ["O", 0.2072, 0.0401, 0.8167], ["O", 0.0639, 0.8202, 0.1633], ["Si", 0.5144, 0.1827, 0.2406], ["O", 0.7113, 0.989, 0.9973], ["O", 0.2305, 0.6945, 0.8476], ["O", 0.0538, 0.1957, 0.8613], ["O", 0.1645, 0.5982, 0.1426], ["O", 0.0388, 0.6601, 0.3351], ["Si", 0.5444, 0.6551, 0.4525], ["Ta", 0.6946, 0.949, 0.5864], ["Ta", 0.46, 0.3741, 0.4304], ["O", 0.0475, 0.6535, 0.7314], ["O", 0.2001, 0.1076, 0.393], ["O", 0.5551, 0.0518, 0.2719], ["O", 0.5182, 0.5224, 0.4189], ["O", 0.7072, 0.0025, 0.7479], ["O", 0.375, 0.2175, 0.4671], ["O", 0.7651, 0.2578, 0.9088], ["O", 0.2577, 0.677, 0.3899], ["O", 0.4531, 0.3786, 0.6005], ["O", 0.039, 0.4689, 0.6108], ["Si", 0.3795, 0.8297, 0.0891], ["Si", 0.9719, 0.5511, 0.6993], ["Si", 0.7781, 0.681, 0.5526], ["O", 0.3804, 0.1958, 0.2334], ["O", 0.8272, 0.6664, 0.4225], ["O", 0.5743, 0.8583, 0.646], ["O", 0.8321, 0.7907, 0.0158], ["O", 0.9975, 0.4791, 0.2045], ["O", 0.5749, 0.2199, 0.117], ["O", 0.9736, 0.2226, 0.0821], ["Si", 0.4924, 0.8867, 0.7503], ["Si", 0.6561, 0.5291, 0.9074], ["O", 0.113, 0.2456, 0.6296], ["O", 0.1853, 0.8767, 0.3774], ["Si", 0.0606, 0.5274, 0.0915], ["O", 0.5573, 0.903, 0.873], ["Ta", 0.1028, 0.2614, 0.0378], ["O", 0.0765, 0.8617, 0.7898], ["O", 0.7877, 0.8107, 0.5969], ["O", 0.3243, 0.9329, 0.0015], ["O", 0.7566, 0.596, 0.9619], ["O", 0.5524, 0.2776, 0.3371]]}, "run_times": ["r²SCAN and HSE06 on the channel in our DFT code, 2 runs (3 to 12 atoms): 8 to 30 s each on 16 vCPUs (AMD EPYC, Intel Xeon).", "melt, quench and vibrations of the glass with PET-MAD, 6 runs (104 atoms): 1,718 to 2,191 s each on 4 vCPUs (AMD EPYC).", "r²SCAN relaxation of the glass in our DFT code, 6 runs (104 atoms): 182 to 539 s each on 16 vCPUs (AMD EPYC, Intel Xeon).", "levels of the glass in our DFT code, once with HSE06 and twice with dielectric-dependent PBE0, 6 runs (104 atoms): 229 to 577 s each on 16 vCPUs (AMD EPYC, Intel Xeon).", "melt and quench of the film with PET-MAD, 16 runs (129 atoms): 818 to 2,150 s each on 4 vCPUs (AMD EPYC, Intel Xeon).", "relaxation of the sheet on the film with PET-MAD and D3, 16 runs (165 atoms): 249 to 779 s each on 4 vCPUs (AMD EPYC, Intel Xeon).", "r²SCAN+rVV10 relaxation of the stack in our DFT code, 16 runs (165 atoms): 58 to 163 s each on 16 vCPUs (AMD EPYC, Intel Xeon)."]}